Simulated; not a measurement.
{"formula": "HgCd4Se5", "space_group": "R3m", "property": "surface energy and band edges", "of": {"face": "(0 1 -1 2)", "terminations": ["Cd, with Se at 0.37 Å, Cd at 0.74 Å, Se at 1.11 Å, Cd at 1.49 Å, Se at 1.86 Å and Cd at 2.23 Å beneath it as cut", "Se, with Hg at 0.37 Å beneath it as cut"]}, "method": {"name": "r²SCAN+rVV10 on a slab", "program": "dft"}, "notes": ["The cut breaks 5.2 Cd–Se (2.64 Å) and 2.6 Hg–Se (2.66 Å) bonds per nm², for the two new faces together.", "The slab's two sides differ, so its energy and stress are their means, and any pair of numbers is in the order of the terminations.", "The slab is bare and stoichiometric. A learned potential (PET-OMat) chose its cut.", "The values leave out spin–orbit coupling."], "caution": "Some of these results are doubtful; see the notes after them.", "values": {"mean_surface_energy_J_per_m2": null, "ionisation_energy_eV": null, "electron_affinity_eV": null}, "structure": {"cell": {"a": 4.322, "c": 52.879}, "sites": [["Hg", "3a", 0, 0, 0], ["Cd", "3a", 0, 0, 0.1997], ["Cd", "3a", 0, 0, 0.4], ["Cd", "3a", 0, 0, 0.5995], ["Cd", "3a", 0, 0, 0.7999], ["Se", "3a", 0, 0, 0.0503], ["Se", "3a", 0, 0, 0.2497], ["Se", "3a", 0, 0, 0.45], ["Se", "3a", 0, 0, 0.6494], ["Se", "3a", 0, 0, 0.8499]], "relaxed_in": "r²SCAN+rVV10", "starting_structure": "a calculated one from the Alexandria database", "slab": {"atoms": 50, "thickness_A": 18.5, "surface_cell": {"a": 4.32, "b": 17.8, "gamma": 90.0}}}, "ground_state": {"method": "r²SCAN+rVV10", "program": "dft", "energy_above_hull_meV_per_atom": 7, "magnetic_order": "none"}, "notes_on_the_results": {"notes": ["As cut, the slab seems to have an electric field inside, from a polar cut or from charge that passes between its sides, and it wasn't relaxed. Another termination of this face needn't have one. Such a field tilts a slab's levels, and makes its energy depend on its thickness. So its figures are unreliable, and none is given as a value.", "The remaining notes are on the crystal's structure and ground state.", "In r²SCAN+rVV10, a gap as narrow as this crystal's is often half the real one, or less."], "on_the_method": {"known_error": "None applies, since it gives no value."}}, "run_times": {"this_property": ["The learned potential PET-OMat, first guess at the structure, which DFT may not use (10 atoms): 9 s on 4 vCPUs (AMD EPYC).", "The learned potential PET-OMat, screening and relaxations of candidate slabs, 4 runs (at most 128 atoms): from 32 s (1 face) to 4.1 min (14 faces) on 16 vCPUs, summing to 9.1 min.", "r²SCAN+rVV10 relaxation in a fixed cell, 4 runs (6 k-points, cell with vacuum): from 69 s (50 atoms, 4 steps) to 3.3 min (80 atoms, 7 steps) on 16 vCPUs (AMD EPYC), summing to 8.1 min.", "r²SCAN+rVV10 single point, 20 runs: from 14 s (10 atoms, 112 k-points) to 10 min (100 atoms, 28 k-points, cell with vacuum) on 16 vCPUs (AMD EPYC), summing to 42 min.", "r²SCAN+rVV10 single point, 3 runs (10 atoms): from 27 s (128 k-points) to 41 s (140 k-points) on 4 vCPUs (AMD EPYC), summing to 1.7 min.", "r²SCAN+rVV10 single point with band energies, 2 runs (80 atoms, cell with vacuum): 5.2 min (8 k-points, bands at 17 k-points) and 5.3 min (7 k-points, bands at 15 k-points) on 16 vCPUs (AMD EPYC).", "r²SCAN+rVV10 single point with band energies, 2 runs (10 atoms, bands at 1 k-point): 14 s (64 k-points) and 15 s (100 k-points) on 4 vCPUs (AMD EPYC).", "HSE06 single point (10 atoms, 64 k-points): 31 s on 16 vCPUs (AMD EPYC).", "HSE06 single point, 2 runs (50 atoms, cell with vacuum): 4.2 min (3 k-points) and 5.3 min (4 k-points) on 16 vCPUs (AMD EPYC).", "Together these used 21 vCPU-hours.", "These runs were for 6 cuts of its faces together."]}}